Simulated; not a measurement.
{"formula": "Mg2InVO6", "space_group": "R3", "property": "Bader charges", "method": {"name": "r²SCAN, with Bader's analysis of the density", "program": "our DFT code", "known_error": "In our tests on over 100 crystals, our DFT code's and VASP's mean charges of an element differed by 0.01 e in the median, and by about 0.3 e at most, in perchlorates, where our DFT code's match a calculation with all the electrons."}, "notes": ["Sites are numbered by element in the order of the structure's list, and are given only where an element's atoms differ by 0.05 e or more.", "A Bader charge is not an oxidation state: in a salt it's usually smaller, and in an alloy it also counts how the atoms share the space.", "Our own script averages the atoms' charges, and gives any maximum of the density on a bond between two like atoms of a non-metal or metalloid to those atoms.", "The remaining notes are on the crystal's structure and ground state.", "In our tests on thirteen oxides of pentavalent V, the gap in r²SCAN was from 13% narrower than the measured one to 30% wider, and more often wider."], "values": {"mean_charges_e": {"Mg": 1.76, "In": 1.94, "V": 2.37, "O": -1.31}, "charges_of_unlike_sites_e": {"O1": -1.24, "O2": -1.37}, "mean_basin_volumes_Å3": {"Mg": 4.6, "In": 11.9, "V": 6.4, "O": 13.1}}, "structure": {"cell": {"a": 5.16, "c": 13.819}, "sites": [["Mg", "3a", 0, 0, 0], ["Mg", "3a", 0, 0, 0.4955], ["In", "3a", 0, 0, 0.7158], ["V", "3a", 0, 0, 0.2069], ["O", "9b", 0.0104, 0.3711, 0.9304], ["O", "9b", 0.0117, 0.7209, 0.1054]], "relaxed_in": "r²SCAN", "starting_structure": "a calculated one from the Alexandria database"}, "ground_state": {"method": "r²SCAN", "program": "our DFT code", "energy_above_hull_meV_per_atom": 102, "magnetic_order": "none"}, "run_times": {"this_property": ["Our DFT code, r²SCAN single point with Bader charges (10 atoms, 7×7×7 k-mesh): 16 s on 4 vCPUs (AMD EPYC)."]}}